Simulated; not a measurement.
{"formula": "Nd2S3", "space_group": "Pnma", "property": "band gap", "method": {"name": "HSE06, without phonons or spin–orbit coupling", "program": "our DFT code", "known_error": "In our tests on six semiconductors with 4f electrons in the core, HSE06's gap was narrower than the measured one, mostly an edge of absorption, by 0.35 eV on average and by up to 0.6."}, "notes": ["Real 4f levels can lie within the gap, and absorb light below it.", "The remaining notes are on the crystal's structure and ground state.", "Nd is calculated as trivalent, with its 4f electrons held in the core, so their moment and levels are left out. Its PAW file is pslibrary's, regenerated with an added f projector that was set by agreement with VASP."], "caution": "The crystal's structure or ground state is in some doubt; see the notes after the results.", "structure": {"cell": {"a": 7.514, "b": 4.055, "c": 15.687}, "sites": [["Nd", "4c", 0.1444, 0.25, 0.2041], ["Nd", "4c", 0.2648, 0.25, 0.956], ["S", "4c", 0.0098, 0.25, 0.3911], ["S", "4c", 0.1466, 0.25, 0.7811], ["S", "4c", 0.374, 0.25, 0.5673]], "relaxed_in": "r²SCAN", "starting_structure": "a calculated one from the Materials Project"}, "values": {"band_gap_eV": 1.53, "gap_type": "direct", "valence_top_at": "Γ", "conduction_bottom_at": "Γ", "least_direct_gap_eV": 1.53}, "measured": ["Measured on Nd2S3 (phase not stated): band gap 2.7 eV.", "Measured on Nd2S3 (γ, Th3P4-defect structure, I-43d): band gap 2.5 eV."], "ground_state": {"method": "r²SCAN", "program": "our DFT code", "energy_above_hull_meV_per_atom": 0, "band_gap_eV": 1.09, "magnetic_order_without_4f_moments": "none"}, "notes_on_the_results": {"notes": ["The remaining notes are on the crystal's structure and ground state.", "Learned potentials relaxed some other structures of this formula and put them higher, and DFT didn't calculate them, so one may still be lower."]}, "run_times": {"this_property": ["Our DFT code, HSE06 single point with band energies (20 atoms, 32 k-points, bands at 2 k-points): 1.9 min on 32 vCPUs (AMD EPYC)."]}}